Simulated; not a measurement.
{"formula": "Zr2Ru5GeB2", "space_group": "P4/mbm", "property": "orbital make-up of the electronic states", "method": {"name": "r²SCAN, with Löwdin's projections of the states", "program": "our DFT code", "known_error": "In our tests on 61 crystals, our DFT code and VASP agreed within 0.05 eV on a centre and 1 point on a share nine times in ten, but another choice of orbitals often changes a share by 10 to 60% of itself, and typically moves a centre by 0.1 eV, or by 0.3 for an early metal's d and 0.7 for a metal's p."}, "notes": ["Our DFT code projects the states on free atoms' orbitals, made orthogonal by Löwdin's method, and our own script averages over energy, so counts and shares are approximate.", "A shell's centre is the mean energy of the middle 80% of its filled states, over all its element's atoms, and its marks are the means around their 10% and 90% points. Its count includes its share of the bonds, so a formally empty shell has one too.", "Energies are from the Fermi level, and states are counted down to −12 eV, or −17 for Zr 4d, Ge 4s, Ge 4p and B 2p. A shell may have gaps between its marks, so its centre is a mean and needn't be a level. Weight in a distant band can pull a mark far out, and the centre too.", "Densities of states are of both spins, and are converged to about 5%, except beside narrow peaks and in dips. Those at the Fermi level are averaged over about 0.1 eV, so beside a steep edge they take in its tail.", "The rest of the states lies in shells that aren't named, such as most elements' outer s, or in no orbital, as between the atoms. Most metals' empty p shells aren't projected on, so their neighbours' counts and shares take in part of that weight."], "structure": {"cell": {"a": 9.329, "c": 3.054}, "sites": [["Zr", "4g", 0.1752, 0.6752, 0], ["Ru", "2c", 0, 0.5, 0.5], ["Ru", "8j", 0.0696, 0.2142, 0.5], ["Ge", "2a", 0, 0, 0], ["B", "4g", 0.3765, 0.8765, 0]], "relaxed_in": "r²SCAN", "starting_structure": "a calculated one from the Alexandria database"}, "values": {"filled_shells": {"Zr 4d": {"electrons_per_atom": 2.8, "centre_eV": -2.76, "lower_mark_eV": -5.7, "upper_mark_eV": -0.7}, "Ru 4d": {"electrons_per_atom": 7.3, "centre_eV": -2.65, "lower_mark_eV": -5.4, "upper_mark_eV": -0.7}, "Ge 4s": {"electrons_per_atom": 1.3, "centre_eV": -9.65, "lower_mark_eV": -11.0, "upper_mark_eV": -6.2}, "Ge 4p": {"electrons_per_atom": 2.8, "centre_eV": -3.98, "lower_mark_eV": -6.5, "upper_mark_eV": -1.4}, "B 2p": {"electrons_per_atom": 2.4, "centre_eV": -4.09, "lower_mark_eV": -5.9, "upper_mark_eV": -1.4}}, "states_at_the_fermi_level_per_eV_per_atom": 0.34, "mean_states_per_eV_per_atom_in_ranges_from_the_fermi_level": {"−1.5 to 0 eV": 0.88, "−0.3 to 0 eV": 0.5, "0 to 0.3 eV": 0.34, "0 to 1.5 eV": 0.31}, "shares_at_the_fermi_level_percent": {"Ru 4d": 60, "Zr 4d": 19, "B 2p": 5, "Ge 4p": 4, "the rest": 12}, "states_at_the_fermi_level_per_eV_per_atom_of_its_element": {"Zr 4d": 0.32, "Ru 4d": 0.41, "Ge 4s": 0.006, "Ge 4p": 0.12, "B 2p": 0.084}}, "ground_state": {"method": "r²SCAN", "program": "our DFT code", "energy_above_hull_meV_per_atom": 0, "magnetic_order": "none"}, "notes_on_the_results": {"notes": ["Within 1.5 eV of the Fermi level the density of states, per eV and atom and averaged over about 0.1 eV, is highest (1.19) at −0.90 eV. Within 1.5 eV of the Fermi level it is lowest (0.10) at +0.90 eV."]}, "run_times": {"this_property": ["Our DFT code, r²SCAN single point with density of states (20 atoms, 192 k-points, 1,029-point k-mesh for the density of states): 65 s on 16 vCPUs (Intel Xeon)."]}}